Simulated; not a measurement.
{"formula": "Rb3KNp2Se6", "space_group": "C2/m", "property": "magnetic ground state among collinear orders", "method": {"name": "r²SCAN+rVV10", "program": "dft", "known_error": "On compounds of Ce, Yb and the actinides in our tests, it told rightly whether a magnet has a net moment or is an antiferromagnet in 29 of 41, and gave moments to 30 of 43 that have no magnetic order."}, "notes": ["The moments are spins alone, and a site's is that within a sphere whose radius is about 0.4 of its atom's shortest bond.", "A label such as Se1 counts that element's sites, in the structure's order.", "The values with spin–orbit coupling rest on a further run, with no atom moved and the spins started along c. All the others leave it out. A small change in an actinide's spin doesn't show that the coupling matters little.", "A partly filled 5f shell has several states in r²SCAN, and a calculation can end in one that is up to 0.1 eV per atom above the lowest, with another gap and another ranking of the magnetic orders.", "The moments on neptunium are the spins alone, without the orbital moment, which opposes the spin and is usually as large or larger. The real moments on neptunium, and their order, may be quite different, or they may vanish.", "r²SCAN puts the filled 5f levels of neptunium too high and the empty ones too low, so the real gap may be much wider than r²SCAN's.", "With spin–orbit coupling a gap in r²SCAN+rVV10 is usually too narrow, so it needn't be nearer the real one than the gap without."], "caution": "Some of these results are doubtful; see the notes after them.", "structure": {"cell": {"a": 19.929, "b": 4.303, "c": 9.469, "beta": 106.08}, "sites": [["Rb", "2a", 0, 0, 0], ["Rb", "4i", 0.3461, 0, 0.6675], ["K", "2c", 0, 0, 0.5], ["Np", "4i", 0.3319, 0, 0.1689], ["Se", "4i", 0.1725, 0, 0.6343], ["Se", "4i", 0.1804, 0, 0.0477], ["Se", "4i", 0.4717, 0, 0.2403]], "relaxed_in": "r²SCAN+rVV10", "starting_structure": "a calculated one from the Alexandria database"}, "values": {"magnetic_order": "antiferromagnetic", "kind_of_order_is_decided_in_this_method": false, "net_moment_μB_per_formula_unit": 0.0, "site_moments_μB": {"Np": [3.0, -3.0], "Se1": [0.06, -0.06], "Se3": [0.08, -0.08]}, "with_spin_orbit": {"sizes_of_spin_moments_μB": {"Np": 2.82}}, "without_it_on_the_same_k_points": {"sizes_of_spin_moments_μB": {"Np": 3.0}}}, "ground_state": {"method": "r²SCAN+rVV10", "program": "dft", "energy_above_hull_meV_per_atom": 37}, "notes_on_the_results": {"notes": ["The lowest orders lie so close that the rougher and the final runs rank them differently, so the kind of order isn't decided.", "By their coarse meshes of k-points, the list's energies can be several meV off.", "Spins are parallel out to 4.30 Å, and opposed in all of the Np–Np pairs at 4.44 Å. The spins form alternating (100) layers, 3.1 to 6.4 Å apart.", "This is the lowest state found from ten collinear starts. The list's distances and energies, per Np, are from rougher runs with fewer k-points, on the structure relaxed from parallel spins. With the two compared states relaxed and with the full k-points, this state lies 1.5 meV per Np below parallel spins. The order that is lowest in the list ends 1.1 meV per Np above this one. The list leaves out further states, from +12.4 up. In the list, the state at 0 is a metal.", "This order ends lower than in the list, after a relaxation that strains the crystal by up to 1.9%."]}}